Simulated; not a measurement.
{"formula": "Al2O3", "space_group": "R-3c", "property": "the elastic constants, and the bulk, shear and Young's moduli", "method": {"name": "small strains, starting from the crystal as relaxed in LAK", "program": "VASP 6.6.1", "run_in": "LAK", "as_run": ["VASP strained the relaxed crystal, in LAK."], "in_general": "The cell is strained slightly along each independent direction, its atoms are relaxed, and the elastic constants are read from the stresses, in the ground state's own method and magnetic order. The moduli are Hill's means for a dense polycrystal at 0 K. They say how a perfect crystal gives at first, and nothing of when it yields or breaks. Our DFT code, VASP or ABINIT gives the forces and stresses, and our own scripts fit the constants to them. Outside our DFT code they also relax the atoms, and they correct VASP's stress for its cutoff."}, "notes": ["VASP strained the relaxed crystal, in LAK."], "values": {"bulk_modulus_in_GPa": 259, "shear_modulus_in_GPa": 170, "Young's_modulus_in_GPa": 418}, "structure": {"cell": {"a": 4.771, "c": 13.026}, "sites": [["Al", "12c", 0, 0, 0.1481], ["O", "18e", 0.3063, 0, 0.25]], "relaxed_in": "LAK", "starting_structure": "a measured one from the Crystallography Open Database"}, "notes_on_the_results": {"notes": ["Elastic constants in GPa (atoms relaxed under strains of about 1%, x along a and y in the plane of a and b): C₁₁ = 510, C₁₂ = 161, C₁₃ = 118, C₃₃ = 517, C₄₄ = 153, C₁₄ = 22.2.", "A polycrystal, by Hill's mean: bulk modulus 259 GPa, shear modulus 170 GPa, Young's modulus 418 GPa, Poisson's ratio 0.23."]}, "run_times": {"this_calculation": ["The learned potential PET-OMat, finite-difference Hessian to precondition DFT's relaxation, 4 runs (10 atoms): 9 to 10 s each on 4 vCPUs (AMD EPYC), summing to 37 s.", "VASP, LAK relaxation in a fixed cell for the elastic constants, 4 runs (10 atoms, 6×6×6 k-mesh, 3 steps): 1.7 to 2.2 min each on 16 vCPUs, summing to 7.6 min.", "Together these used 2.1 vCPU-hours."]}}